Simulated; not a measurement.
{"material": "amorphous SiO₂/largely crystalline HfO₂ with an oxide layer of 75% Ce and 25% Nb", "family": "dipole layers between amorphous silica and largely crystalline hafnia", "design": {"dopant": "Nb", "codopant": "Ce", "share": 75}, "added_cations_1e14_per_cm2": {"Ce": 5.44, "Nb": 1.81}, "method": "Learned potentials made this structure. NEP89 quenched the two films, and PET-MAD relaxed them, and then, with every mass set to 25 u, melted the middle of the stack at 5000 K, held it at 3200 K for 4.5 ps, cooled it to 1400 K in 9 ps and then to 100 K, and relaxed it. r²SCAN at 500 eV (PAW, Γ point, dipole correction) then relaxed it for up to 12 steps, towards 0.12 eV/Å. Atoms tagged 0 stayed where the potentials put them, and those tagged 2 moved as one body. The undoped stacks' and crystalline oxides' values were calculated beforehand in the DFT code, with the same PAW files. A threshold shift is the vacuum step of a blank, which is the same stack with a layer of HfO₂, less this stack's.", "check_against_measurements": "This method missed its check: for six elements, differences between mean shifts were 0.32 V off, where 0.25 was allowed and predicting no change gives 0.44. That supports a large change's direction, and not its size. The other quantities are unchecked. No measured shift was compared for Ce. No measured shift was compared for Nb.", "limits": "There is no silicon channel, gate metal or fixed charge, and the layer was put at the interface by hand. The potentials have no explicit long-range electrostatics. PET-MAD's energies favour large dipoles more than r²SCAN's do, so it probably exaggerates differences between layers. The slab's free faces can set its gap. The melt's height is fixed by an assumed volume for each oxide, which the added thickness mostly repeats.", "note": "This is one small glass. Its step scatters from glass to glass by 0.6 to 1.2 V, depending on the layer, so only the mean of many is a prediction. A state's shares are as the DFT code divides it among the atoms, and another division would give other shares.", "zero_of_the_shifts": "The blank only adds HfO₂ to HfO₂, which should shift nothing, yet its vacuum step lies 0.26 ± 0.05 V from that of the stack with no layer, for an unknown cause. So the zero of these shifts is unsure by about that much, and those from the blank were mostly more negative than the measured ones.", "threshold_shift_of_all_cells_V": {"mean": -0.548, "standard_error": 0.058, "cells": 121, "mean_from_the_stack_with_no_layer": -0.285}, "r2SCAN": {"vacuum_step_hafnia_less_silica_eV": -0.519, "slab_gap_eV": 0.949, "highest_filled_state_shares": {"O": 0.94, "Si": 0.0, "Hf": 0.04, "Ce": 0.01, "Nb": 0.0}, "lowest_empty_state_shares": {"O": 0.03, "Si": 0.0, "Hf": 0.0, "Ce": 0.97, "Nb": 0.0}, "threshold_shift_V": -1.376, "largest_force_left_eV_per_angstrom": 0.059, "dopants": {"Ce": {"effective_coordination_number": 5.07, "oxygen_bond_angstrom": 2.226, "share_of_its_oxygens_on_Si": 0.52, "share_of_its_oxygens_on_Hf": 0.44}, "Nb": {"effective_coordination_number": 5.55, "oxygen_bond_angstrom": 1.978, "share_of_its_oxygens_on_Si": 0.17, "share_of_its_oxygens_on_Hf": 0.58}}, "Si_O_Si_bridges": 39, "oxygens_on_one_Si": 18, "O_O_bonds": 0}, "structure_from_the_learned_potentials": {"cell_angstrom": [10.5, 10.5, 30.0], "elements": "O O O O Si Si O Si Si Si Si O O Si O O O O Si O O O Si O O O Si Si O Si Si Si Si O O O O Si O O O Si O Si O O O O Si O O O O O O Si Si O Si O O O O O Si O O O O Si O O Hf O O O O O O O O O O O O O O Hf O Hf O Hf O O Hf O O O O O Hf Hf O Hf O O O O O Hf O Hf Hf Hf O Hf O Hf O Hf O O O O O O Hf Hf Hf O Hf O O O Hf Hf Hf O O O O Hf Hf O O O O O O Ce Ce O Nb O O O O Ce Ce Ce O O O O O O Nb O Ce", "tags": "1110011010111111010010010010010001010111011110111000001101001110101001011121111211222112221122121211212122222221122212121212111222121121211211121111111111111111111111111", "positions_angstrom": [[4.139, 3.994, 12.326], [1.469, 8.51, 11.866], [1.797, 3.545, 11.113], [1.158, 9.436, 7.509], [10.282, 9.322, 8.315], [2.349, 4.326, 15.269], [2.669, 1.843, 12.908], [3.871, 9.848, 6.823], [2.64, 3.399, 12.498], [7.702, 5.45, 6.774], [4.05, 0.081, 9.685], [3.498, 7.225, 10.445], [1.212, 6.068, 11.097], [7.304, 2.142, 15.935], [8.482, 0.526, 13.171], [8.228, 8.764, 14.603], [6.388, 6.367, 6.575], [6.807, 9.335, 12.346], [8.786, 3.986, 9.168], [4.925, 8.612, 6.653], [10.291, 4.416, 9.563], [4.45, 1.598, 9.144], [5.206, 7.167, 7.336], [9.404, 8.743, 12.237], [5.641, 7.363, 8.901], [8.546, 9.056, 5.735], [0.313, 5.876, 16.876], [4.771, 2.083, 7.631], [7.656, 3.997, 6.04], [1.242, 4.734, 10.167], [1.164, 9.407, 5.897], [3.706, 4.853, 8.231], [9.131, 0.048, 6.138], [4.776, 4.986, 9.49], [3.899, 6.18, 7.296], [7.93, 3.78, 10.498], [9.299, 10.493, 7.768], [9.905, 1.326, 13.131], [7.046, 1.29, 10.945], [1.42, 5.624, 15.666], [9.624, 7.906, 7.854], [0.17, 9.436, 11.488], [3.046, 6.805, 13.007], [8.226, 9.423, 13.153], [5.384, 9.86, 10.246], [0.422, 7.996, 5.489], [3.006, 0.18, 10.908], [5.75, 6.317, 11.532], [4.973, 6.544, 10.159], [3.931, 3.467, 7.399], [6.352, 2.299, 7.499], [4.395, 0.877, 6.588], [0.125, 0.099, 5.431], [2.744, 9.601, 5.638], [8.224, 0.849, 15.853], [3.44, 0.524, 12.463], [9.46, 7.758, 6.219], [3.257, 9.849, 13.514], [7.792, 2.586, 6.845], [8.871, 6.288, 5.999], [3.944, 4.696, 15.254], [1.843, 4.061, 13.752], [9.65, 2.91, 12.947], [8.246, 1.367, 5.856], [6.184, 0.055, 11.486], [8.867, 2.793, 8.057], [0.28, 0.479, 11.996], [2.251, 5.004, 8.93], [7.91, 5.144, 8.38], [2.332, 7.145, 11.585], [3.472, 9.816, 8.411], [10.493, 9.401, 9.889], [1.823, 2.484, 18.399], [3.568, 9.569, 21.063], [1.467, 9.49, 24.566], [4.042, 9.27, 18.701], [2.152, 7.882, 19.809], [0.547, 0.995, 17.393], [5.524, 5.916, 20.652], [6.71, 5.992, 24.568], [0.059, 9.455, 19.88], [0.088, 1.019, 14.568], [1.782, 7.74, 22.749], [9.525, 9.495, 24.516], [9.521, 6.0, 24.523], [8.249, 3.419, 15.514], [6.436, 6.52, 17.22], [5.562, 0.743, 24.137], [4.312, 4.25, 22.556], [8.154, 5.996, 23.047], [6.038, 8.024, 19.412], [4.213, 7.741, 20.353], [4.312, 0.743, 22.551], [7.037, 4.245, 22.753], [6.898, 5.991, 19.215], [7.036, 0.744, 22.752], [3.064, 5.875, 20.912], [4.268, 6.002, 24.514], [8.317, 6.027, 20.94], [5.822, 2.334, 15.295], [5.566, 4.244, 24.14], [4.154, 0.85, 20.256], [7.036, 7.744, 22.755], [4.377, 4.184, 20.439], [1.785, 0.743, 22.749], [9.564, 0.744, 22.562], [9.524, 2.494, 24.517], [6.71, 9.494, 24.569], [1.782, 4.246, 22.743], [2.9, 9.492, 23.033], [4.269, 9.495, 24.506], [7.093, 2.35, 19.457], [10.032, 0.853, 20.41], [0.319, 0.742, 24.144], [9.563, 4.246, 22.564], [5.561, 7.743, 24.141], [8.608, 0.836, 19.048], [0.32, 4.243, 24.144], [8.448, 7.457, 18.798], [0.317, 7.741, 24.147], [8.26, 9.308, 20.868], [1.466, 5.989, 24.567], [5.573, 2.516, 20.723], [1.466, 2.496, 24.56], [4.596, 7.418, 15.344], [1.959, 0.719, 19.521], [9.616, 4.298, 20.409], [2.902, 5.994, 23.035], [8.152, 9.494, 23.045], [4.269, 2.495, 24.505], [1.946, 5.967, 19.141], [6.71, 2.494, 24.564], [5.659, 4.19, 18.761], [8.526, 2.477, 20.979], [8.154, 2.494, 23.043], [9.617, 7.713, 20.439], [2.901, 2.495, 23.03], [3.095, 2.535, 20.94], [6.814, 4.15, 13.082], [9.564, 7.741, 22.563], [0.338, 2.698, 19.881], [7.924, 7.633, 16.256], [7.461, 9.529, 18.898], [4.311, 7.742, 22.553], [8.16, 4.241, 19.098], [2.94, 4.188, 18.872], [0.71, 9.164, 15.699], [0.495, 4.689, 17.992], [3.824, 1.828, 18.274], [2.509, 8.294, 14.711], [5.293, 5.89, 13.705], [2.3, 3.134, 16.381], [9.998, 0.082, 16.149], [9.406, 6.174, 16.157], [3.229, 9.024, 16.525], [0.944, 7.14, 17.695], [6.455, 9.06, 17.047], [8.724, 4.628, 13.979], [1.806, 9.362, 18.336], [4.744, 3.283, 16.95], [6.822, 2.302, 17.481], [7.243, 6.272, 14.547], [0.305, 5.969, 20.372], [8.995, 9.248, 17.192], [3.895, 6.691, 18.343], [6.097, 0.415, 19.506], [4.832, 8.014, 17.274], [5.04, 0.914, 12.341], [6.093, 3.208, 11.325]]}, "structure_after_r2SCAN": {"cell_angstrom": [10.5, 10.5, 30.0], "elements": "O O O O Si Si O Si Si Si Si O O Si O O O O Si O O O Si O O O Si Si O Si Si Si Si O O O O Si O O O Si O Si O O O O Si O O O O O O Si Si O Si O O O O O Si O O O O Si O O Hf O O O O O O O O O O O O O O Hf O Hf O Hf O O Hf O O O O O Hf Hf O Hf O O O O O Hf O Hf Hf Hf O Hf O Hf O Hf O O O O O O Hf Hf Hf O Hf O O O Hf Hf Hf O O O O Hf Hf O O O O O O Ce Ce O Nb O O O O Ce Ce Ce O O O O O O Nb O Ce", "tags": "1110011010111111010010010010010001010111011110111000001101001110101001011121111211222112221122121211212122222221122212121212111222121121211211121111111111111111111111111", "positions_angstrom": [[4.155, 3.958, 12.246], [1.513, 8.482, 11.851], [1.795, 3.502, 11.088], [1.158, 9.436, 7.509], [10.282, 9.322, 8.315], [2.46, 4.296, 15.216], [2.726, 1.82, 12.907], [3.871, 9.848, 6.823], [2.664, 3.363, 12.457], [7.702, 5.45, 6.774], [4.062, 0.076, 9.677], [3.518, 7.205, 10.419], [1.234, 6.038, 11.101], [7.38, 2.044, 15.878], [8.535, 0.505, 13.142], [8.257, 8.723, 14.554], [6.388, 6.367, 6.575], [6.854, 9.324, 12.298], [8.786, 3.986, 9.168], [4.925, 8.612, 6.653], [10.292, 4.418, 9.558], [4.45, 1.598, 9.144], [5.206, 7.167, 7.336], [9.445, 8.72, 12.209], [5.641, 7.363, 8.901], [8.546, 9.056, 5.735], [0.43, 5.852, 16.774], [4.771, 2.083, 7.631], [7.656, 3.997, 6.04], [1.248, 4.711, 10.16], [1.164, 9.407, 5.897], [3.706, 4.853, 8.231], [9.131, 0.048, 6.138], [4.79, 4.976, 9.474], [3.899, 6.18, 7.296], [7.936, 3.793, 10.503], [9.299, 10.493, 7.768], [9.955, 1.312, 13.093], [7.084, 1.268, 10.891], [1.593, 5.641, 15.605], [9.624, 7.906, 7.854], [0.216, 9.413, 11.475], [3.099, 6.75, 12.965], [8.265, 9.403, 13.117], [5.402, 9.851, 10.213], [0.422, 7.996, 5.489], [3.031, 0.17, 10.906], [5.784, 6.3, 11.511], [4.993, 6.524, 10.147], [3.931, 3.467, 7.399], [6.352, 2.299, 7.499], [4.395, 0.877, 6.588], [0.125, 0.099, 5.431], [2.744, 9.601, 5.638], [8.3, 0.753, 15.816], [3.49, 0.497, 12.456], [9.46, 7.758, 6.219], [3.337, 9.807, 13.486], [7.792, 2.586, 6.845], [8.871, 6.288, 5.999], [4.057, 4.618, 15.19], [1.895, 4.048, 13.714], [9.682, 2.888, 12.863], [8.246, 1.367, 5.856], [6.223, 0.035, 11.44], [8.867, 2.793, 8.057], [0.336, 0.452, 11.982], [2.251, 5.004, 8.93], [7.91, 5.144, 8.38], [2.365, 7.114, 11.562], [3.472, 9.816, 8.411], [10.525, 9.389, 9.881], [1.846, 2.397, 18.323], [3.625, 9.463, 20.972], [1.571, 9.356, 24.502], [4.147, 9.205, 18.64], [2.26, 7.744, 19.768], [0.692, 0.865, 17.257], [5.609, 5.794, 20.564], [6.813, 5.858, 24.504], [0.122, 9.293, 19.866], [0.145, 1.067, 14.53], [1.885, 7.606, 22.685], [9.628, 9.361, 24.452], [9.625, 5.865, 24.459], [8.286, 3.338, 15.454], [6.511, 6.421, 17.119], [5.666, 0.608, 24.073], [4.416, 4.116, 22.492], [8.258, 5.862, 22.982], [6.082, 7.887, 19.28], [4.299, 7.609, 20.313], [4.415, 0.608, 22.487], [7.141, 4.11, 22.689], [6.956, 5.854, 19.107], [7.14, 0.61, 22.688], [3.15, 5.741, 20.832], [4.371, 5.868, 24.45], [8.376, 5.905, 20.858], [5.895, 2.192, 15.234], [5.67, 4.11, 24.076], [4.306, 0.73, 20.204], [7.14, 7.61, 22.691], [4.453, 4.06, 20.368], [1.889, 0.608, 22.685], [9.668, 0.61, 22.498], [9.627, 2.36, 24.453], [6.814, 9.36, 24.504], [1.886, 4.112, 22.679], [3.003, 9.358, 22.968], [4.372, 9.361, 24.442], [7.245, 2.187, 19.397], [10.226, 0.757, 20.356], [0.423, 0.608, 24.08], [9.667, 4.112, 22.5], [5.665, 7.609, 24.077], [8.755, 0.689, 19.012], [0.424, 4.109, 24.08], [8.519, 7.33, 18.687], [0.421, 7.607, 24.083], [8.276, 9.1, 20.789], [1.57, 5.855, 24.503], [5.696, 2.404, 20.618], [1.57, 2.362, 24.496], [4.713, 7.351, 15.255], [1.779, 0.656, 19.542], [9.652, 4.197, 20.379], [3.006, 5.86, 22.971], [8.256, 9.36, 22.981], [4.373, 2.361, 24.441], [2.017, 5.848, 19.065], [6.814, 2.36, 24.5], [5.674, 4.105, 18.636], [8.648, 2.352, 20.916], [8.258, 2.36, 22.979], [9.661, 7.567, 20.379], [3.005, 2.361, 22.966], [3.21, 2.385, 20.864], [6.795, 4.115, 13.077], [9.668, 7.607, 22.498], [0.39, 2.686, 19.761], [8.013, 7.554, 16.201], [7.588, 9.406, 18.836], [4.415, 7.608, 22.489], [8.208, 4.107, 19.038], [2.996, 4.058, 18.818], [0.693, 9.068, 15.409], [0.605, 4.63, 17.833], [3.795, 1.625, 18.236], [2.551, 8.228, 14.675], [5.327, 5.884, 13.692], [2.383, 3.088, 16.303], [10.08, -0.008, 16.045], [9.536, 6.112, 16.012], [3.262, 8.866, 16.508], [1.007, 7.102, 17.64], [6.558, 8.957, 16.988], [8.748, 4.592, 13.92], [1.897, 9.274, 18.37], [4.79, 3.101, 16.902], [6.902, 2.197, 17.424], [7.358, 6.228, 14.476], [0.371, 5.84, 20.271], [9.127, 9.144, 17.112], [3.963, 6.587, 18.254], [6.212, 0.288, 19.43], [4.924, 7.928, 17.258], [5.088, 0.899, 12.301], [6.108, 3.169, 11.311]]}, "run_times": ["melt and quench of 2 cells with the learned potential PET-MAD, 64 runs (169 atoms): 2,095 to 5,695 s each on 4 vCPUs (AMD EPYC, Intel Xeon).", "r²SCAN relaxation, 127 runs (169 atoms): 546 to 6,864 s each on 16 vCPUs (AMD EPYC, Intel Xeon).", "HSE06 single point, 4 runs (169 atoms): 672 to 1,962 s each on 16 vCPUs (AMD EPYC, Intel Xeon).", "r²SCAN relaxation, with no result as it passed its time limit: 21,604 s on 16 vCPUs (Intel Xeon)."]}